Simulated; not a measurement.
{"formula": "Sr2Cu2SeSF2", "space_group": "P4mm", "property": "piezoelectric response", "method": {"name": "r²SCAN, from the Berry phases and stresses of strained cells, the Born charges and the vibrations at Γ, at 0 K", "program": "dft", "known_error": "In our tests of r²SCAN on three crystals like wurtzite, d₃₃ was 2 to 20% from the measured one, and a soft crystal's coefficients, or those whose electrons' and atoms' parts largely cancel, can be much further off."}, "notes": ["The coefficients are the independent ones of one domain, in Voigt's notation, with x along a and y in the plane of a and b. e is for a held strain, and d for a free crystal. Both change sign in the inverted crystal.", "The remaining notes are on the crystal's structure and ground state.", "r²SCAN puts Cu's and Ag's filled d levels too high, so such a compound's gap is typically 0.6 to 1.1 eV too narrow, and can close."], "caution": "Some of these results are doubtful; see the notes after them.", "structure": {"cell": {"a": 3.991, "c": 8.773}, "sites": [["Sr", "1a", 0, 0, 0], ["Sr", "1b", 0.5, 0.5, 0.3293], ["Cu", "2c", 0.5, 0, 0.6815], ["Se", "1a", 0, 0, 0.5036], ["S", "1b", 0.5, 0.5, 0.8316], ["F", "2c", 0.5, 0, 0.164]], "relaxed_in": "r²SCAN", "starting_structure": "a calculated one from the Open Quantum Materials Database"}, "values": {"largest_longitudinal_e_C_per_m2": 0.17, "largest_longitudinal_d_pC_per_N": 1.6, "largest_shear_d_pC_per_N": 3.5, "size_of_hydrostatic_d_pC_per_N": 1.5, "largest_longitudinal_g_mV_m_per_N": 15.0, "largest_thickness_coupling_k2_percent": 0.2, "largest_shear_thickness_coupling_k2_percent": 0.4, "largest_clamped_film_e31f_C_per_m2": 0.1, "largest_harvesting_figure_GPa": 0.09, "e_C_per_m2": {"e15": 0.13, "e31": 0.12, "e33": 0.08}, "d_pC_per_N": {"d15": 3.5, "d31": 0.7, "d33": 0.1}, "elastic_constants_GPa": {"C11": 137, "C12": 31.2, "C13": 51.0, "C33": 94.2, "C44": 37.0, "C66": 24.2}}, "ground_state": {"method": "r²SCAN", "program": "dft", "energy_above_hull_meV_per_atom": 2, "magnetic_order": "none"}, "notes_on_the_results": {"notes": ["The longitudinal e is largest in size along any direction 50° from c, at +0.17 C/m². Of that, +0.04 comes from the electrons with the atoms held, and +0.13 from the atoms' shifts, to which the vibration at 238 cm⁻¹ (62% S, 18% Se and 13% Sr, by kinetic energy) gives +0.15.", "A plate's most nearly longitudinal thickness vibration has a coupling k² of up to 0.2%, with the plate's normal along (x, y, z) = (0.52, 0.52, 0.68). Along it, the static permittivity with the cell held is 12.2, and the stiffness against stretching is 114 GPa. A shear thickness vibration's k² is up to 0.4%, with the normal along any direction normal to c. Its motion is along (x, y, z) = (0.00, 0.00, 1.00) if the normal lies along x, with an e of 0.13 C/m² in size and a stiffness at zero field of 37.0 GPa. The static permittivity along that normal is 13.0.", "In a film that its substrate holds in the plane, the transverse coefficient e₃₁,f, which is the charge on its faces for a stretch in the plane, is up to 0.10 C/m² in size, with the film's normal along (x, y, z) = (0.59, 0.59, 0.56). With that normal, e₃₁,f is −0.10 C/m² for a stretch along (x, y, z) = (−0.40, −0.40, 0.83), against −0.01 for one across that. Of the −0.10, −0.01 comes from the electrons with the atoms held, and −0.09 from the atoms' shifts, to which the vibration at 206 cm⁻¹ (73% S and 14% Cu, by kinetic energy) gives −0.18. The harvesting figure e₃₁,f²/ε is up to 0.09 GPa, with the normal along (x, y, z) = (0.58, 0.58, 0.57), where the film's relative permittivity is 12.5.", "In size, the largest longitudinal d is 1.6 pC/N, along any direction 54° from c. The largest voltage coefficient g of a plate with electrodes on its faces, which is d over the free crystal's permittivity, both along its normal, is 15.0 mV m/N, along any direction 53° from c. The largest shear coefficient of any cut is 3.5 pC/N in size, with the field along any direction normal to c, and the shear in a plane that contains the field. The hydrostatic coefficient, which is the polarisation that an equal pressure on all sides gives, is 1.5 pC/N in size. For a field along the polar axis, in whichever sense gives the larger result, the least of the three principal strain coefficients is 0.1 pC/N. That is no further from zero than its error of 0.8 pC/N, so its sign isn't settled."]}, "run_times": {"this_property": ["r²SCAN DFPT Γ-point phonons, permittivity and Born charges with their ground state (8 atoms, 100 k-points, further k-points of its own for the field's response): 32 s on 16 vCPUs (AMD EPYC).", "r²SCAN single point with Berry-phase polarisation, 5 runs (8 atoms, 324 k-points): 15 to 32 s each on 4 vCPUs (AMD EPYC), summing to 2.2 min.", "Together these used 17 vCPU-minutes."]}}